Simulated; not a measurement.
{"material": "A free film of hexagonal (P-3m1) La2O3 with (11-20) faces, 8 layers of cations thick, at its crystal's own lattice, with 2 × (H2O taken up) on each face of the cell", "series": ["A free film of hexagonal (P-3m1) La2O3 with (11-20) faces, 8 layers of cations thick, at its crystal's own lattice, with both faces ended alike. What changes is the ending.", "A free film of hexagonal (P-3m1) La2O3 with (11-20) faces, 8 layers of cations thick, at its crystal's own lattice, with n × (H2O taken up) on each face of the cell. What changes is the number n."], "method": "Plane-wave PAW DFT in VASP 6.6.1, with static nuclei and a 600 eV cutoff, on a neutral periodic film of La16O28H8 with 14 Å of vacuum and a dipole correction. It was cut from the crystal's r²SCAN+rVV10 structure (indexed on a cell of 3.927, 3.927 and 6.079 Å at 90.0°, 90.0° and 120.0°), with a face of 6.079 × 6.803 Å at 90.0°. Energies are on a 2×1 k-mesh that is shifted off Γ. Levels are on a 2×2 one with Γ, which can miss a band's edge, and so are HSE06's energies, as differences from r²SCAN+rVV10's. One-shot HSE06 is HSE06's energy and levels on r²SCAN+rVV10's orbitals, without self-consistency. There is no vibrational energy, substrate or electrode. The learned potential PET-MAD, with an electrostatic term of ours, relaxed 656 arrangements of a face on 1 cut of the crystal, with the inside held, and then 48 whole films. With its steps, r²SCAN+rVV10 relaxed 4 structures, and this is the lowest that keeps the phase. The others ended +0.02, +0.02 and +0.05 eV from it. No larger cell was searched, and no other phase unless the film fell into it. Every atom was free, with no symmetry. The other functionals' values are single points on that structure and on its crystal's. By our own marks, a film keeps its phase if at most a twentieth of its middle layers' bonds break, as few are new, and as vectors they lie within 0.35 Å of the crystal's on average. A bond that moves by over 1.2 Å counts as broken.", "known_errors": ["r²SCAN+rVV10's adsorption energies of water, with no vibrations, against 10 heats measured on oxides' powders: 39% off on average (our mark is 25%), and 10 are too large in size; the changes between them are 59% off (mark 50%), and 26 of 33 go the right way. This missed our marks.", "r²SCAN+rVV10's adsorption energies of water and ammonia, with no vibrations, against 6 from thermal desorption off single faces of TiO2 and MgO: 24% off on average (our mark is 25%), and 5 are too large in size; the changes between them are 40% off (mark 50%), and 6 of 6 go the right way. This met our marks.", "r²SCAN+rVV10's surface energies with water, against 7 measured on powders: 62% off on average (our mark is 25%), and 0 are too large in size; the changes between them are 92% off (mark 50%), and 13 of 17 go the right way. This missed our marks.", "The crystals' ionisation energies in HSE06, one-shot or self-consistent, against 9 from photoemission on oxides and GaN: 7% off on average (our mark is 10%), and 3 are too large in size; the changes between them are 71% off (mark 50%), and 24 of 27 go the right way. This missed our marks.", "A search with twice the effort, from another seed, found a lower form, by over 0.02 J/m², in 3 of 34 films with an ending or moved ions that keep their phase. The largest gain was 0.09 J/m², or 8% of their mean surface energy.", "The records give the forms so found, but a film with no such start may have missed as much.", "With hydrogen on the faces, the levels depend on which of several nearly tied arrangements is lowest. In 33 of our first 94 watered films with several forms, those within 0.1 eV of each other differed by over 0.5 eV in the vacuum's step, and by up to 1.9 eV, or 30% of an ionisation energy.", "In PBEsol, Quantum ESPRESSO's energies for each area differ from VASP's by 1.1% on average, in 82 of our bare films.", "On average over the 28 of our bare La2O3 films that had both, one-shot HSE06 differs from self-consistent HSE06 by 0.1% in the energy for each area, +0.13 eV (+2.4%) in the ionisation energy and +0.15 eV (+3.5%) in the gap."], "thickness_at_the_crystal's_density_nm": 1.57, "r²SCAN+rVV10_phase": "Of the 84 bonds that its middle has as cut, it has broken 2, and it has made 0 new. As vectors they lie 0.13 Å from the crystal's. The coordination there is 5.9. So it keeps its phase.", "energies": {"about": "The film's energy over that of its crystal and the gases, for the area of its two faces, so it's their mean. The cell takes up 4 H2O, as free molecules at 0 K.", "surface_energy_J_per_m2": {"r²SCAN+rVV10": -0.025, "r²SCAN": -0.113, "PBEsol": -0.044, "LDA": -0.142, "one-shot HSE06": -0.088, "HSE06": -0.088}, "the_compound's_usual_phase": "hexagonal (P-3m1)", "the_film's_energy_over_that_phase's_crystal_and_the_gases_meV_per_cation": {"r²SCAN+rVV10": -8.1, "r²SCAN": -36.4, "PBEsol": -14.0, "LDA": -45.8, "one-shot HSE06": -28.4, "HSE06": -28.5}, "coverage": "4.84 × (H2O taken up) per nm²", "energy_of_the_change_from_the_bare_film_eV": {"for": "each (H2O taken up)", "r²SCAN+rVV10": -1.73, "r²SCAN": -1.599, "PBEsol": -1.44, "LDA": -1.758, "one-shot HSE06": -1.458, "HSE06": -1.459, "methods_agree_on_the_sign": "yes"}}, "r²SCAN+rVV10_stress": {"about": "The film's stress beyond its crystal's, as the mean of its two faces. It's positive where a face would shrink, and x is along the cell's first axis.", "surface_stress_N_per_m": {"xx": 0.05, "yy": 1.84, "xy": -0.02}}, "levels_eV": {"the_top's_vacuum_over_the_bottom's": {"r²SCAN+rVV10": -0.01, "r²SCAN": -0.01, "PBEsol": -0.01, "LDA": -0.01, "HSE06": -0.01}, "about_the_edges": "Against the vacuum beside each face. The film's own edges are its last filled and first empty levels, wherever in the film they lie. The crystal's edges are those of the bulk, placed by the mean potential at the middle layers' cations, so they leave out surface states and confinement.", "the_film's_own_edges": {"r²SCAN+rVV10": {"top": {"ionisation_energy": 4.88, "electron_affinity": 0.88}, "bottom": {"ionisation_energy": 4.88, "electron_affinity": 0.89}, "gap": 3.99}, "one-shot HSE06": {"top": {"ionisation_energy": 5.58, "electron_affinity": 0.8}, "bottom": {"ionisation_energy": 5.59, "electron_affinity": 0.8}, "gap": 4.79}, "HSE06": {"top": {"ionisation_energy": 5.48, "electron_affinity": 0.83}, "bottom": {"ionisation_energy": 5.48, "electron_affinity": 0.84}, "gap": 4.64}}, "the_crystal's_edges": {"r²SCAN+rVV10": {"top": {"ionisation_energy": 4.9, "electron_affinity": 0.68}, "bottom": {"ionisation_energy": 4.91, "electron_affinity": 0.69}, "gap": 4.22}, "one-shot HSE06": {"top": {"ionisation_energy": 5.61, "electron_affinity": 0.2}, "bottom": {"ionisation_energy": 5.61, "electron_affinity": 0.2}, "gap": 5.41}, "HSE06": {"top": {"ionisation_energy": 5.5, "electron_affinity": 0.16}, "bottom": {"ionisation_energy": 5.51, "electron_affinity": 0.16}, "gap": 5.35}}, "change_in_the_crystal's_ionisation_energy_from_the_bare_film_as_the_faces'_mean": {"r²SCAN+rVV10": 0.52, "one-shot HSE06": 0.52, "HSE06": 0.57, "methods_agree_on_the_sign": "yes"}}, "r²SCAN+rVV10_structure": {"about": "Coordinations are Hoppe's effective ones, with their weighted bond lengths. An anion's charge is Bader's, with its hydrogens'. A face's anions are those down to 1.2 Å under its outer layer of cations.", "space_group_within_0.05_A": "P-1", "its_cut_leaves_two_like_faces": true, "the_crystal": {"coordination": 6.0, "bond_A": 2.45, "bader_charge_e": 2.08, "anions": ["2 O on 4 cations at 2.38 Å, -1.36 e", "1 O on 6 cations at 2.71 Å, -1.43 e"]}, "layers_of_cations_from_the_top": {"coordination": [6.1, 6.4, 5.8, 5.9, 5.9, 5.8, 6.4, 6.1], "bond_A": [2.48, 2.466, 2.439, 2.447, 2.447, 2.439, 2.466, 2.48], "bader_charge_e": [2.17, 2.1, 2.08, 2.08, 2.08, 2.08, 2.1, 2.17]}, "spacings_between_them_A": [2.084, 1.945, 1.988, 1.944, 1.988, 1.945, 2.085], "their_changes_from_the_crystal's_percent": [6.1, -0.9, 1.2, -1.0, 1.2, -0.9, 6.2], "each_face's_anions_and_any_foreign_ones_inside": {"top": ["1 O on 4 cations at 2.49 Å, -1.40 e", "2 OH on 2 cations at 2.60 Å, -0.78 e", "2 OH on 3 cations at 2.52 Å, -0.74 e"], "bottom": ["1 O on 4 cations at 2.49 Å, -1.40 e", "2 OH on 2 cations at 2.60 Å, -0.78 e", "2 OH on 3 cations at 2.52 Å, -0.74 e"]}, "cell_A": [[6.079, 0.0, 0.0], [0.0, 6.803, 0.0], [0.0, 0.0, 32.7]], "fractional_positions": {"H": "0.0422 0.0391 0.7853; 0.3894 0.3757 0.7516; 0.7338 0.7224 0.7362; 0.2725 0.1287 0.7263; 0.7288 0.3724 0.2737; 0.2674 0.7787 0.2637; 0.6120 0.1254 0.2481; 0.9584 0.4615 0.2147", "O": "0.0589 0.0290 0.7562; 0.4950 0.4682 0.7409; 0.6708 0.8236 0.7191; 0.3716 0.1037 0.7032; 0.0072 0.4880 0.6993; 0.3599 0.6825 0.6531; 0.9564 0.0198 0.6506; 0.6400 0.3419 0.6487; 0.0104 0.5063 0.5915; 0.6458 0.8304 0.5897; 0.3504 0.1626 0.5893; 0.3534 0.6684 0.5303; 0.6473 0.3359 0.5299; 0.9980 0.9997 0.5297; 0.0031 0.5018 0.4703; 0.3537 0.1653 0.4700; 0.6475 0.8328 0.4697; 0.6507 0.3386 0.4107; 0.3552 0.6709 0.4103; 0.9905 0.9950 0.4085; 0.3614 0.1592 0.3512; 0.0451 0.4813 0.3493; 0.6413 0.8186 0.3468; 0.9942 0.0131 0.3006; 0.6296 0.3975 0.2968; 0.3306 0.6776 0.2808; 0.5066 0.0330 0.2589; 0.9425 0.4720 0.2438", "La": "0.2682 0.7502 0.7188; 0.7695 0.1890 0.7086; 0.7622 0.6738 0.6507; 0.2514 0.3340 0.6493; 0.7546 0.1653 0.5906; 0.2494 0.8307 0.5905; 0.7563 0.6681 0.5298; 0.2460 0.3338 0.5296; 0.7550 0.1674 0.4703; 0.2447 0.8330 0.4702; 0.7517 0.6706 0.4096; 0.2466 0.3359 0.4094; 0.7500 0.1672 0.3507; 0.2391 0.8273 0.3492; 0.2321 0.3120 0.2913; 0.7332 0.7510 0.2811"}}, "run_times": ["a crystal's r²SCAN+rVV10 relaxation in VASP, with steps from PET-MAD (5 atoms): 461 s on 8 vCPUs (AMD EPYC).", "a search of the faces with the learned potential PET-MAD, 5 runs (40 to 52 atoms): 110 to 806 s each on 16 vCPUs (AMD EPYC).", "a film's r²SCAN+rVV10 relaxation in VASP, with steps from PET-MAD, 7 runs (40 to 52 atoms): 651 to 1,543 s each on 16 vCPUs (AMD EPYC).", "relaxations with the learned potential PET-MAD (52 atoms): 44 s on 8 vCPUs (AMD EPYC).", "a film's single points in VASP, in r²SCAN+rVV10, r²SCAN, PBEsol and the LDA, with Bader's charges by critic2, 2 runs (40 to 52 atoms): 938 to 1,068 s each on 16 vCPUs (AMD EPYC).", "a film's one-shot HSE06 single point in VASP, after one in r²SCAN+rVV10, 2 runs (40 to 52 atoms): 1,036 to 1,399 s each on 16 vCPUs (AMD EPYC).", "a film's HSE06 single point in VASP, after one in r²SCAN+rVV10, 2 runs (40 to 52 atoms): 6,286 to 8,019 s each on 32 vCPUs (AMD EPYC).", "a crystal's single points in VASP, in r²SCAN+rVV10, r²SCAN, PBEsol and the LDA, with Bader's charges by critic2, 2 runs (5 atoms): 175 to 186 s each on 8 vCPUs (AMD EPYC).", "a crystal's one-shot HSE06 single point in VASP, after one in r²SCAN+rVV10, 2 runs (5 atoms): 112 to 155 s each on 8 vCPUs (AMD EPYC, Intel Xeon).", "a crystal's HSE06 single point in VASP, after one in r²SCAN+rVV10, 2 runs (5 atoms): 848 to 1,448 s each on 16 vCPUs (AMD EPYC).", "a molecule's r²SCAN+rVV10 relaxation in VASP, and its single points in the other functionals (3 atoms): 457 s on 16 vCPUs (AMD EPYC)."]}